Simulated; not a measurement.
{"formula": "La3Pt2Zn2Ge4", "space_group": "Immm", "property": "vacancy", "of": {"defect": "Zn vacancy", "charge": 0}, "method": {"name": "r²SCAN supercell, relaxed in a fixed cell", "program": "dft", "known_error": "In 25 pure metals the vacancy's energy was 0.3 eV from the measured one on average and up to 1.1 eV off; no alloy or metallic compound was checked, and of magnetic compounds only two oxides, whose O vacancies were 0.3 and 0.9 eV too high."}, "notes": ["It is in a supercell of 55 atoms that repeats every 9.5 Å.", "In the compound the chemical potential of Zn is at most its element's, and wherever it is lower, the vacancy costs less by as much.", "The values leave out spin–orbit coupling."], "values": {"formation_energy_with_its_atom_put_in_its_element_eV": 0.98, "the_same_with_no_atom_moved_eV": 1.09, "element_as": "hcp Zn (space group P6_3/mmc)", "change_of_net_moment_muB": 0.0}, "structure": {"cell": {"a": 4.222, "b": 4.342, "c": 25.732}, "sites": [["La", "2a", 0, 0, 0], ["La", "4j", 0.5, 0, 0.3555], ["Pt", "4j", 0.5, 0, 0.0953], ["Zn", "4i", 0, 0, 0.2499], ["Ge", "4i", 0, 0, 0.451], ["Ge", "4j", 0.5, 0, 0.1922]], "relaxed_in": "r²SCAN", "starting_structure": "a guess, made by putting other elements into another crystal's structure, and relaxing or resizing it with learned potentials"}, "ground_state": {"method": "r²SCAN", "program": "dft", "energy_above_hull_meV_per_atom": 0, "magnetic_order": "none"}, "notes_on_the_results": {"notes": ["Relaxing moves the nearest atoms: 4 Ge by 0.01 Å outwards on average; 4 Zn by 0.06 Å inwards.", "A learned potential (PET-OMat) gave DFT its first guess, and found no other low minimum by pushing the atoms around this vacancy."]}, "run_times": {"this_property": ["The learned potential PET-OMat, relaxations of a supercell with a vacancy (54 atoms, 1 defect position): 36 s on 16 vCPUs (AMD EPYC).", "r²SCAN relaxation in a fixed cell, 2 runs (18 k-points): 62 s (54 atoms, 4 steps) and 71 s (55 atoms, 5 steps) on 16 vCPUs (AMD EPYC).", "r²SCAN single point, 5 runs: from 34 s (54 atoms, 18 k-points) to 4.0 min (54 atoms, 144 k-points) on 16 vCPUs, summing to 8.9 min.", "r²SCAN single point (11 atoms, 90 k-points): 44 s on 4 vCPUs (Intel Xeon).", "Together these used 3.2 vCPU-hours.", "Its runs, timed or not, include those on the perfect crystal, but not any shared ones behind its element's energy."]}}